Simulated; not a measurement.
{"formula": "BaYPd2Ga2", "space_group": "P-3m1", "property": "orbital make-up of the electronic states", "method": {"name": "r²SCAN, with Löwdin's projections of the states", "program": "our DFT code", "known_error": "In our tests on 61 crystals, our DFT code and VASP agreed within 0.05 eV on a centre and 1 point on a share nine times in ten, but another choice of orbitals often changes a share by 10 to 60% of itself, and typically moves a centre by 0.1 eV, or by 0.3 for an early metal's d and 0.7 for a metal's p."}, "notes": ["Our DFT code projects the states on free atoms' orbitals, made orthogonal by Löwdin's method, and our own script averages over energy, so counts and shares are approximate.", "A shell's centre is the mean energy of the middle 80% of its filled states, over all its element's atoms, and its marks are the means around their 10% and 90% points. Its count includes its share of the bonds, so a formally empty shell has one too.", "Energies are from the Fermi level, and states are counted down to −12 eV, or −17 for Ba 5p, Y 4d, Ga 4s and Ga 4p. A shell may have gaps between its marks, so its centre is a mean and needn't be a level. Weight in a distant band can pull a mark far out, and the centre too.", "Densities of states are of both spins, and are converged to about 5%, except beside narrow peaks and in dips. Those at the Fermi level are averaged over about 0.1 eV, so beside a steep edge they take in its tail.", "The rest of the states lies in shells that aren't named, such as most elements' outer s, or in no orbital, as between the atoms. Most metals' empty p shells aren't projected on, so their neighbours' counts and shares take in part of that weight.", "The empty d shell of Ba is projected on for the shares, and not for the counts.", "The d shells of Ba and Y are wide enough to take in part of the neighbours' states, so their weight in the filled states and at the Fermi level can be too high.", "These states are calculated without spin–orbit coupling, which would split Ba 5p."], "structure": {"cell": {"a": 4.51, "c": 8.012}, "sites": [["Ba", "1a", 0, 0, 0], ["Y", "1b", 0, 0, 0.5], ["Pd", "2d", "1/3", "2/3", 0.3098], ["Ga", "2d", "1/3", "2/3", 0.6971]], "relaxed_in": "r²SCAN", "starting_structure": "a calculated one from the Alexandria database"}, "values": {"filled_shells": {"Ba 5p": {"electrons_per_atom": 5.9, "centre_eV": -13.84, "lower_mark_eV": -14.0, "upper_mark_eV": -13.6}, "Y 4d": {"electrons_per_atom": 2.1, "centre_eV": -2.7, "lower_mark_eV": -6.7, "upper_mark_eV": -0.3}, "Pd 4d": {"electrons_per_atom": 9.3, "centre_eV": -3.24, "lower_mark_eV": -4.1, "upper_mark_eV": -2.3}, "Ga 4s": {"electrons_per_atom": 1.4, "centre_eV": -6.27, "lower_mark_eV": -7.5, "upper_mark_eV": -1.9}, "Ga 4p": {"electrons_per_atom": 2.4, "centre_eV": -2.14, "lower_mark_eV": -4.5, "upper_mark_eV": -0.3}}, "states_at_the_fermi_level_per_eV_per_atom": 0.71, "mean_states_per_eV_per_atom_in_ranges_from_the_fermi_level": {"−1.5 to 0 eV": 0.47, "−0.3 to 0 eV": 0.54, "0 to 0.3 eV": 0.94, "0 to 1.5 eV": 0.57}, "shares_at_the_fermi_level_percent": {"Ga 4p": 49, "Y 4d": 17, "Ba 5d": 14, "Pd 4d": 11, "Ga 4s": 1, "the rest": 7}, "states_at_the_fermi_level_per_eV_per_atom_of_its_element": {"Ba 5d": 0.59, "Y 4d": 0.72, "Pd 4d": 0.23, "Ga 4s": 0.031, "Ga 4p": 1.05}}, "ground_state": {"method": "r²SCAN", "program": "our DFT code", "energy_above_hull_meV_per_atom": 35, "magnetic_order": "none"}, "notes_on_the_results": {"notes": ["Within 1.5 eV of the Fermi level the density of states, per eV and atom and averaged over about 0.1 eV, is highest (1.03) at +0.15 eV. It stays above half of that from −0.72 to +0.53 eV. Within 1.5 eV of the Fermi level it is lowest (0.28) at −0.90 eV."]}, "run_times": {"this_property": ["Our DFT code, r²SCAN single point with density of states, 2 runs (6 atoms, 405 k-points, 2,312-point k-mesh for the density of states): 12 s each on 16 vCPUs (AMD EPYC).", "Of these, the runs added for the analysis of the shells (methods run: r²SCAN) used 3.2 vCPU-minutes.", "Of these, the runs added for the analysis of the Fermi level (methods run: r²SCAN) used 3.2 vCPU-minutes.", "A calculation may also rest on runs that weren't added for it."]}}